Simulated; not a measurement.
{"material": "amorphous Mo₅₈Cu₂₃Zr₁₉", "nominal_atomic_percent": {"Cu": 23.0, "Mo": 58.0, "Zr": 19.0}, "how_its_cells_were_made": "The learned potential PET-MAD-S 1.6 cooled 6 melts of about 100 atoms (starting temperature 1900 to 2200 K) at 15 to 17 K/ps, with its pressure corrected to DFT's, to 45% of their starting temperature, and then to 300 K in a few ps. VASP, in r²SCAN at one k-point, without spin, then relaxed each glass's atoms and volume at 0 K. So fast a quench leaves more disorder than a real glass has, and the composition may really crystallise or unmix.", "cell": "Number 4 of 6. One cell's values scatter about the glass's.", "atoms_in_the_cell": {"Cu": 24, "Mo": 59, "Zr": 19}, "structure": {"method": "A learned potential's quench, relaxed in r²SCAN by VASP.", "cubic_cell_side_angstrom": 11.867, "positions_angstrom": {"Cu": [[0.11, 2.79, 4.35], [0.72, 5.04, 3.71], [7.96, 8.15, 1.33], [7.24, 6.66, 11.3], [10.53, 5.81, 3.01], [10.89, 3.73, 7.31], [4.87, 7.33, 7.78], [0.49, 7.35, 3.7], [1.93, 8.37, 5.15], [3.73, 6.9, 0.55], [4.84, 6.19, 10.43], [2.38, 3.9, 4.99], [3.57, 8.37, 9.96], [10.48, 4.59, 5.02], [10.94, 4.55, 11.07], [2.34, 6.38, 10.41], [10.38, 8.16, 2.46], [8.12, 6.69, 3.27], [10.65, 10.53, 1.44], [5.64, 5.18, 6.73], [6.03, 5.27, 4.19], [9.38, 6.33, 10.19], [5.85, 8.23, 9.96], [9.81, 0.2, 2.99]], "Mo": [[11.86, 8.34, 6.9], [1.09, 4.1, 9.35], [8.52, 3.96, 11.67], [2.05, 10.56, 6.61], [10.86, 3.33, 1.89], [10.43, 1.08, 0.44], [4.65, 3.04, 5.76], [4.15, 3.52, 3.01], [4.99, 1.82, 10.3], [2.36, 7.68, 7.63], [8.67, 11.18, 8.57], [7.18, 0.32, 3.59], [9.27, 11.86, 5.56], [5.34, 10.25, 3.27], [3.23, 1.46, 0.72], [9.22, 2.31, 4.33], [10.0, 7.29, 5.03], [3.08, 5.74, 2.71], [0.66, 2.73, 0.12], [2.57, 10.66, 4.03], [6.43, 3.07, 8.17], [2.06, 8.78, 0.15], [11.1, 10.9, 7.53], [8.42, 4.22, 2.68], [8.16, 11.06, 0.78], [0.87, 9.39, 2.12], [8.85, 3.91, 8.95], [5.76, 0.12, 0.8], [1.8, 3.22, 2.4], [6.81, 1.65, 6.0], [3.87, 1.27, 7.71], [9.35, 6.01, 0.88], [2.22, 1.19, 5.16], [8.24, 1.77, 1.6], [6.17, 4.06, 10.46], [6.22, 0.26, 8.14], [9.92, 8.62, 8.87], [3.13, 10.88, 1.45], [9.71, 6.36, 7.33], [3.17, 8.33, 2.77], [0.83, 11.58, 11.55], [6.4, 10.73, 10.21], [4.64, 11.84, 5.55], [4.19, 0.98, 3.08], [10.44, 11.03, 10.43], [4.42, 9.11, 5.63], [4.23, 10.0, 7.93], [6.82, 9.13, 7.89], [8.22, 9.1, 10.79], [5.63, 7.77, 3.08], [8.92, 1.77, 7.48], [5.92, 2.65, 0.97], [1.54, 2.64, 7.24], [11.47, 1.2, 6.17], [6.9, 10.61, 5.91], [2.29, 2.06, 10.06], [9.23, 9.24, 6.42], [1.29, 0.27, 8.42], [6.49, 2.77, 3.69]], "Zr": [[1.06, 9.47, 9.4], [6.95, 7.46, 5.63], [8.05, 4.41, 5.96], [0.71, 0.67, 2.57], [0.01, 6.52, 9.34], [11.52, 10.17, 4.55], [7.92, 1.43, 10.54], [3.61, 11.19, 10.44], [3.39, 4.17, 11.83], [10.76, 8.44, 11.65], [7.19, 6.2, 8.66], [10.96, 1.85, 9.43], [6.06, 5.44, 1.43], [3.74, 6.3, 5.33], [5.43, 9.07, 0.59], [3.7, 4.5, 8.48], [0.74, 5.62, 6.39], [0.73, 6.07, 1.06], [8.39, 9.66, 3.52]]}}, "density": {"method": "The volume that VASP's r²SCAN gave after the learned potential's quench.", "known_error": "Against 31 measured amorphous metals it was 3% high on average, and its root-mean-square error in a change was 9%.", "g_per_cm3": 8.86}, "resistivity": {"method": "Calculated by the Kubo–Greenwood formula, in r²SCAN without spin, by our plane-wave PAW DFT code, at 500 eV on a shifted 3×3×3 mesh. The formula's delta function is broadened to a half-width of 0.1 eV at 1/e of its height. The conductivity is averaged over the axes. The structure is VASP's relaxed one, with no thermal motion, so the temperature enters only by the Fermi function. Spin–orbit coupling, localisation beyond the cell, and a real sample's impurities, voids and surfaces are left out.", "known_error": "It narrowly missed our bar on 93 measured amorphous metals with under 40% of Mn, Fe and Co. It was about 10% low on average, and the root-mean-square error of the logarithm was 26% (32% among films), against 53% for one constant. By a split made afterwards, the 71 that are based on transition metals give 21% against 28%, with 83% of clearly different pairs in the right order, where our bar is 85%. All ten that measure over 300 µΩ cm came out at 0.4 to 0.7 of that. Only one of the 93 held nitrogen, and none was a boride or phosphide of an early transition metal.", "at_300_k_microohm_cm": 131.0, "at_other_broadenings_microohm_cm": {"0.05 eV": 130.0, "0.2 eV": 130.0, "0.4 eV": 125.0}, "notes_on_the_results": {"cautions": ["Among the checked alloys that were calculated at 100 to 200 µΩ cm, one constant did as well as this method (22%), so a small difference from another such alloy may not be real."]}}, "density_of_states": {"method": "Our sums over the same levels, in r²SCAN without spin, by our plane-wave PAW DFT code, each broadened by exp(−x²/s²) with s = 0.15 eV, and counting both spins.", "known_error": "It wasn't checked against measurements. A measured Sommerfeld coefficient is larger than the bare one, by the electrons' coupling to vibrations and spins.", "at_the_fermi_level_per_ev_and_atom": 0.75}, "run_times": ["r²SCAN ground state and Kubo–Greenwood sums in our DFT code (102 atoms): 371 s on 16 vCPUs (AMD EPYC)."]}